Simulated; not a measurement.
{"formula": "CsBrF6", "space_group": "R-3", "property": "Seebeck coefficient against doping and temperature", "of": {"carriers": "electrons"}, "method": {"name": "Boltzmann equation at a constant relaxation time, on r²SCAN's bands with spin–orbit coupling", "program": "The DFT code and BoltzTraP2 26.3.1", "known_error": "In our only tests with gaps over 1 eV in r²SCAN, on three oxides and TiCoSb, whose gaps reach 2.2 eV, it fell short of all 14 measured coefficients, typically by a third."}, "notes": ["BoltzTraP2 interpolated the bands from 64 k-points that symmetry leaves distinct, and misses further points near the edges by about 1 meV.", "Each mass is that of one parabolic band with as many electrons and the same conductivity or Seebeck coefficient.", "The values without an axis are for grains of all orientations side by side.", "While one sign of carrier conducts, the coefficient depends on how the relaxation time changes with energy, and not on its length. The second set of values has scattering in proportion to the density of states, which in doped crystals missed measurements by more, nearly always falling short, and sometimes had the wrong sign.", "Doping only moves the Fermi level in the static crystal's bands, which is crude at 10²¹ per cm³. Phonon drag and polarons are left out, and whether the crystal can be so doped or so heated isn't calculated.", "The remaining notes are on the crystal's structure and ground state.", "The gap of a halide in r²SCAN is typically 25 to 35% too narrow, by our tests."], "caution": "Some of these results are doubtful; see the notes after them.", "values": {"net_doping_per_cm3": [1e+18, 1e+19, 1e+20, 1e+21], "seebeck_coefficient_microvolt_per_K": {"300 K": [-781, -582, -384, -186], "600 K": [-808, -610, -411, -208], "900 K": [-819, -620, -422, -219]}, "seebeck_coefficient_with_scattering_by_density_of_states_microvolt_per_K": {"300 K": [-732, -534, -336, -144], "600 K": [-787, -589, -390, -190], "900 K": [-808, -610, -411, -210]}, "seebeck_coefficient_by_axis_microvolt_per_K": {"a": {"300 K": [-779, -580, -382, -185], "600 K": [-808, -609, -410, -208], "900 K": [-819, -620, -422, -219]}, "c": {"300 K": [-784, -586, -387, -187], "600 K": [-808, -610, -411, -208], "900 K": [-819, -620, -422, -218]}}, "conductivity_over_relaxation_time_1e18_per_ohm_m_s": {"300 K": [0.0025, 0.025, 0.25, 2.2], "600 K": [0.0013, 0.013, 0.13, 1.2], "900 K": [0.00089, 0.0089, 0.089, 0.82]}, "conductivity_over_relaxation_time_by_axis_1e18_per_ohm_m_s": {"a": {"300 K": [0.0025, 0.025, 0.25, 2.2], "600 K": [0.0013, 0.013, 0.13, 1.2], "900 K": [0.00087, 0.0087, 0.086, 0.8]}, "c": {"300 K": [0.0026, 0.026, 0.26, 2.4], "600 K": [0.0014, 0.014, 0.14, 1.3], "900 K": [0.00094, 0.0094, 0.093, 0.86]}}, "fermi_level_above_the_conduction_band_bottom_eV": {"300 K": [-0.19, -0.13, -0.07, 0.0], "600 K": [-0.42, -0.31, -0.19, -0.06], "900 K": [-0.67, -0.49, -0.31, -0.13]}, "conductivity_mass_in_electron_masses": {"300 K": [11, 11, 11, 13], "600 K": [21, 21, 21, 23], "900 K": [32, 32, 32, 34]}, "seebeck_mass_in_electron_masses": {"300 K": [9.2, 9.2, 9.2, 8.5], "600 K": [5.7, 5.7, 5.7, 5.1], "900 K": [4.1, 4.1, 4.1, 3.8]}, "highest_power_factor_over_relaxation_time_1e10_W_per_m_K2_s": {"300 K": 7.7, "600 K": 5.3, "900 K": 3.9}, "doping_at_that_power_factor_per_cm3": {"300 K": 9e+20, "600 K": 1e+21, "900 K": 1e+21}, "seebeck_coefficient_at_that_power_factor_microvolt_per_K": {"300 K": -196, "600 K": -208, "900 K": -219}, "gap_of_these_bands_eV": 4.12}, "structure": {"cell": {"a": 7.886, "c": 8.006}, "sites": [["Cs", "3a", 0, 0, 0], ["Br", "3b", 0, 0, 0.5], ["F", "18f", 0.0521, 0.2139, 0.6377]], "relaxed_in": "r²SCAN", "starting_structure": "a measured one from the Crystallography Open Database"}, "ground_state": {"method": "r²SCAN", "program": "dft", "energy_above_hull_meV_per_atom": 0, "magnetic_order": "none"}, "notes_on_the_results": {"notes": ["The electrons are so heavy that they may hop rather than move in bands, which the calculation assumes.", "The bands have a gap of 4.12 eV, against a gap of 4.33 eV without spin–orbit coupling.", "Within 0.3 eV of their bottom, the conduction bands have minima at the zone-boundary point k = (0.5, 0, 0.5) (3 valleys). Here k is in the reciprocal axes of the conventional cell. Valleys with a barrier of under 15 meV between them count as one.", "The highest power factor is sought among the dopings of 10¹⁷ to 10²¹ per cm³ that give the coefficient the carriers' own sign, and leave the Fermi level within 0.5 eV of the gap. At 600 and 900 K it is still rising at one of those limits."]}, "run_times": {"this_property": ["r²SCAN+SOC single point with band energies, 2 runs (8 atoms, 81 k-points): 8 s (bands at 50 k-points) and 8 s (bands at 38 k-points) on 16 vCPUs (AMD EPYC).", "BoltzTraP2, band interpolation and Boltzmann transport (8 atoms, 4 bands, 64 irreducible k-points): 3 s on 4 vCPUs (AMD EPYC).", "BoltzTraP2, band interpolation and search for valleys (8 atoms, 4 bands, 64 irreducible k-points): 2 s on 4 vCPUs (AMD EPYC).", "Together these used 4.6 vCPU-minutes."]}}